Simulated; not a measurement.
{"material": "amorphous Ti₆₉Nb₁₇Ge₁₄ oxide", "family": "optical oxide films and glasses", "design": {"base": "Ti", "second": "Ge", "second_percent": 14, "third": "Nb", "third_percent": 17, "fourth": null, "fourth_percent": 0}, "nominal_atomic_percent": {"Ge": 4.54, "Nb": 5.51, "O": 67.59, "Ti": 22.37}, "method": "One cell of this glass, which learned potentials quenched from the melt and DFT then relaxed. One cell's values scatter about the glass's. Springs kept the hot anions from pairing. So fast a quench leaves more disorder than a real glass has, and the composition may really crystallise or unmix. VASP then calculated the cells in r²SCAN+rVV10 at one k-point, without spin. A cell counts as relaxed if no force is over 0.15 eV/Å. A learned potential proposes how the ions follow a strain or a field, and directions in which it slides are pinned. That can leave one cell's modulus a fifth too high. The moduli are Voigt's averages, an upper bound. Neighbours are counted within 1.32 times the cation's usual distance to its three nearest anions, and their means are over the cations. The mean bond length averages each kind of bond's median. The formation energy is from the elements' crystals and molecules, whose runs had their own cutoff and k-meshes, with no correction. The electrons' responses are plain r²SCAN's. The spectrum is of independent electrons on a finer mesh, with the empty bands raised by HSE06's shift. Tauc's line is fitted where α is 30,000 to 200,000 per cm, and no gap is given where it ends well below the cells' lowest transitions. The index is at 633 nm, from ε∞ in a finite field, with that spectrum's dispersion.", "check_against_measurements": {"summary": "Against measurements on dense films and bulk glasses of oxides and oxynitrides, this method's mean error, and its root-mean-square error in a change, were: density 1% low and 5% (45 cases); Young's modulus 18% low and 21% (29 cases); index 1% high and 3% (34 cases); dielectric constant κ 3% low and 37% (76 cases); Tauc gap 13% low and 23% (31 cases, and 1 with no value). Over amorphous materials of all sorts, they were 1% high and 2% for 50 bond lengths, and 1% high and 13% for 53 coordination numbers. No formation energy or thermal conductivity was compared.", "properties": {"density": {"bar": "met", "least_change_taken_as_resolved": "12%"}, "Young's modulus": {"bar": "missed, with an error in a change of 21% (23% among films), against a bar of 11% and 64% for predicting no change", "least_change_taken_as_resolved": "26%"}, "refractive index": {"bar": "missed, with an error in a change of 4.1% among films, against a bar of 3.5% and 19% for predicting no change", "least_change_taken_as_resolved": "7%"}, "dielectric constant κ": {"bar": "missed, with an error in a change of 37% (45% among films), against a bar of 15% and 90% for predicting no change", "least_change_taken_as_resolved": "57%"}, "Tauc gap": {"bar": "missed, with an error in a change of 23%, against a bar of 9% and 39% for predicting no change", "least_change_taken_as_resolved": "26%"}, "mean bond length": {"bar": "missed, with an error in a change of 2.7% among films, against a bar of 2% and 22% for predicting no change", "least_change_taken_as_resolved": "4%"}, "mean coordination number": {"bar": "missed, with an error in a change of 13% (15% among films), against a bar of 10% and 69% for predicting no change", "least_change_taken_as_resolved": "17%"}}}, "atoms_in_the_cell": {"Ge": 4, "Nb": 6, "O": 67, "Ti": 22}, "density_g_per_cm3": 3.947, "youngs_modulus_gpa": 89.964, "mean_coordination": 5.312, "mean_bond_length_angstrom": 1.921, "formation_energy_ev_per_atom": -2.995, "static_dielectric_constant": 23.623, "refractive_index": 2.245, "tauc_gap_ev": 4.175, "bulk_modulus_gpa": 78.29, "shear_modulus_gpa": 34.377, "electronic_dielectric_constant": 4.771, "hse06_gap_between_levels_at_gamma_ev": 4.254, "failures": [], "structure_from_the_learned_potential": {"cubic_cell_side_angstrom": 10.753, "positions_angstrom": {"Ge": [[5.058, 1.747, 0.296], [10.466, 7.353, 3.449], [2.37, 4.773, 7.979], [0.205, 8.783, 0.903]], "Nb": [[6.262, 8.84, 8.126], [3.276, 4.417, 1.616], [6.59, 2.201, 7.863], [0.212, 4.286, 2.103], [4.977, 7.589, 0.91], [8.617, 10.706, 10.277]], "O": [[1.659, 5.217, 1.142], [2.165, 3.337, 7.042], [0.766, 0.676, 7.688], [4.582, 0.173, 10.476], [3.35, 8.658, 0.988], [7.835, 1.272, 6.519], [7.356, 9.18, 6.59], [0.318, 0.817, 2.527], [9.709, 10.039, 8.332], [8.322, 1.697, 3.659], [4.205, 9.573, 5.352], [4.03, 3.126, 0.513], [5.239, 10.379, 7.818], [0.315, 5.745, 3.3], [4.586, 7.412, 3.127], [3.827, 1.736, 4.017], [6.555, 4.301, 3.625], [9.278, 5.437, 8.015], [5.827, 2.257, 9.566], [3.992, 4.849, 3.228], [0.698, 8.499, 2.534], [10.305, 2.823, 0.929], [2.777, 10.078, 3.229], [0.239, 7.61, 7.966], [2.224, 7.478, 4.752], [5.641, 1.457, 1.918], [5.34, 2.136, 6.472], [1.035, 10.126, 0.119], [7.279, 4.78, 10.445], [5.005, 5.601, 5.745], [10.411, 2.354, 6.066], [4.429, 8.063, 7.483], [8.636, 6.833, 9.946], [3.169, 0.732, 6.616], [10.155, 1.07, 10.147], [2.614, 6.289, 7.104], [1.361, 1.242, 4.7], [1.463, 2.517, 10.1], [7.847, 0.674, 1.019], [6.779, 6.83, 1.473], [0.597, 7.519, 10.539], [10.088, 5.082, 0.131], [1.845, 3.087, 2.35], [9.055, 7.288, 2.385], [10.323, 3.211, 3.653], [4.232, 5.925, 0.705], [5.356, 8.05, 9.974], [6.24, 0.342, 4.467], [2.603, 0.886, 1.162], [8.122, 9.668, 3.611], [9.69, 0.055, 5.497], [8.611, 4.308, 5.381], [6.44, 6.705, 7.982], [9.34, 9.276, 0.565], [8.809, 4.594, 2.217], [2.574, 9.708, 8.929], [10.322, 7.754, 5.116], [6.178, 9.341, 2.006], [0.978, 4.943, 9.043], [1.682, 9.121, 6.68], [8.061, 1.235, 8.831], [6.888, 7.047, 4.237], [9.874, 2.945, 8.268], [0.413, 5.362, 6.174], [7.105, 3.956, 7.802], [4.059, 4.855, 8.511], [7.322, 9.506, 9.467]], "Ti": [[3.488, 9.7, 7.194], [6.839, 0.233, 2.563], [5.502, 5.74, 4.028], [8.236, 3.604, 3.733], [9.891, 4.205, 6.618], [7.895, 10.453, 5.364], [4.612, 6.204, 7.368], [9.562, 1.084, 7.509], [10.698, 3.389, 9.869], [8.258, 5.759, 0.816], [7.407, 8.058, 2.908], [2.355, 1.047, 3.09], [4.654, 0.878, 5.304], [0.747, 9.486, 8.224], [1.582, 1.742, 6.474], [10.421, 6.451, 9.412], [3.422, 8.557, 3.994], [0.77, 1.326, 0.698], [3.02, 10.11, 0.02], [1.013, 7.169, 6.158], [7.607, 5.513, 8.769], [10.231, 1.415, 4.13]]}}, "structure_relaxed_by_dft": {"cubic_cell_side_angstrom": 10.775, "positions_angstrom": {"Ge": [[5.06, 1.744, 0.36], [10.543, 7.344, 3.35], [2.35, 4.813, 7.925], [0.184, 8.84, 0.777]], "Nb": [[6.26, 8.849, 8.196], [3.299, 4.477, 1.614], [6.608, 2.15, 7.933], [0.238, 4.269, 2.168], [5.029, 7.631, 0.937], [8.616, 0.004, 10.354]], "O": [[1.636, 5.204, 1.135], [2.115, 3.323, 7.086], [0.742, 0.583, 7.686], [4.607, 0.176, 10.524], [3.424, 8.709, 1.017], [7.826, 1.167, 6.611], [7.357, 9.11, 6.632], [0.323, 0.887, 2.543], [9.703, 10.03, 8.383], [8.317, 1.702, 3.662], [4.173, 9.564, 5.397], [4.093, 3.176, 0.552], [5.233, 10.369, 7.843], [0.317, 5.707, 3.367], [4.627, 7.435, 3.124], [3.835, 1.678, 4.098], [6.579, 4.341, 3.581], [9.267, 5.387, 8.044], [5.885, 2.231, 9.655], [3.981, 4.877, 3.249], [0.823, 8.246, 2.268], [10.369, 2.945, 0.833], [2.699, 10.08, 3.236], [0.026, 7.567, 7.744], [2.223, 7.511, 4.673], [5.629, 1.427, 1.993], [5.343, 2.059, 6.561], [1.135, 10.236, 0.362], [7.325, 4.783, 10.473], [5.031, 5.658, 5.723], [10.398, 2.324, 6.103], [4.393, 8.068, 7.554], [8.56, 6.907, 9.872], [3.145, 0.683, 6.67], [10.24, 0.932, 10.295], [2.59, 6.296, 7.002], [1.338, 1.237, 4.737], [1.514, 2.55, 10.086], [7.849, 0.723, 1.072], [6.821, 6.85, 1.463], [0.511, 7.99, 10.033], [10.123, 5.31, 0.096], [1.86, 3.101, 2.392], [9.097, 7.268, 2.332], [10.331, 3.195, 3.68], [4.233, 5.972, 0.735], [5.416, 8.071, 10.007], [6.265, 0.285, 4.539], [2.692, 0.975, 1.207], [8.168, 9.681, 3.641], [9.693, 0.039, 5.531], [8.601, 4.26, 5.384], [6.412, 6.686, 7.998], [9.307, 9.305, 0.641], [8.855, 4.587, 2.189], [2.521, 9.733, 9.0], [10.384, 7.834, 4.992], [6.231, 9.357, 2.029], [1.011, 5.089, 9.042], [1.7, 9.004, 6.769], [8.169, 1.308, 8.902], [6.933, 7.067, 4.213], [10.015, 2.938, 8.336], [0.356, 5.358, 6.153], [7.125, 3.913, 7.816], [4.031, 4.901, 8.5], [7.326, 9.605, 9.481]], "Ti": [[3.415, 9.676, 7.29], [6.875, 0.25, 2.627], [5.518, 5.782, 4.005], [8.231, 3.602, 3.714], [9.9, 4.172, 6.611], [7.902, 10.389, 5.436], [4.609, 6.233, 7.356], [9.609, 1.063, 7.54], [0.077, 3.552, 9.855], [8.315, 5.79, 0.817], [7.475, 8.091, 2.903], [2.372, 1.05, 3.121], [4.663, 0.8, 5.375], [0.638, 9.321, 8.32], [1.578, 1.694, 6.525], [10.278, 6.519, 9.294], [3.445, 8.594, 3.991], [0.828, 1.409, 0.713], [3.035, 10.146, 0.046], [1.001, 7.178, 6.083], [7.56, 5.472, 8.779], [10.247, 1.397, 4.164]]}}, "run_times": ["melt and quench on the learned potential PET-MAD-S 1.6 (with VASP's single points, to correct its pressure), 6 runs (98 to 102 atoms): 7,779 to 10,566 s each on 4 vCPUs (AMD EPYC).", "r²SCAN+rVV10 relaxation in VASP, 6 runs (98 to 102 atoms): 965 to 2,760 s each on 16 vCPUs (AMD EPYC).", "r²SCAN response to a field in VASP, 4 runs (98 to 102 atoms): 1,740 to 2,277 s each on 16 vCPUs (AMD EPYC, Intel Xeon).", "r²SCAN+rVV10 force constants in VASP, 4 runs (98 to 102 atoms): 1,225 to 1,738 s each on 16 vCPUs (AMD EPYC).", "r²SCAN+rVV10 elastic constants in VASP, 6 runs (98 to 102 atoms): 1,862 to 3,244 s each on 16 vCPUs (AMD EPYC, Intel Xeon).", "HSE06 levels in VASP, 4 runs (98 to 102 atoms): 212 to 387 s each on 16 vCPUs (AMD EPYC, Intel Xeon).", "r²SCAN optical spectrum in VASP, 4 runs (98 to 102 atoms): 773 to 1,300 s each on 16 vCPUs (AMD EPYC, Intel Xeon)."]}